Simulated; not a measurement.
{"formula": "Rb2Si2O5", "space_group": "C2/c", "property": "electric field gradients and quadrupole couplings", "method": {"name": "r²SCAN", "program": "dft", "known_error": "In our tests on 74 crystals, 83 quadrupole couplings of various elements lay typically 10% from the measured ones, and within 25% four times in five, though small ones can be far off."}, "notes": ["The gradients are for atoms at rest. Vzz is the tensor's principal value of largest size. A coupling is the size of eQVzz/h, for the isotope's tabulated quadrupole moment Q (Stone, IAEA, INDC(NDS)-0833, 2021). A site's number counts its element's sites in the structure's order.", "The remaining notes are on the crystal's structure and ground state.", "The gap in r²SCAN is typically 20 to 30% too narrow, by our tests."], "caution": "Some of these results are doubtful; see the notes after them.", "values": {"sites": {"Rb1": {"Vzz_1e21_V_per_m2": -3.21, "asymmetry": 0.91, "Vzz_axis": "along c (towards a neighbouring O)", "isotope": "87Rb", "quadrupole_coupling_size_MHz": 10.4, "highest_NQR_line_MHz": 5.85}, "Rb2": {"Vzz_1e21_V_per_m2": -4.58, "asymmetry": 0.12, "Vzz_axis": "at 83° to its shortest bond (to O)", "isotope": "87Rb", "quadrupole_coupling_size_MHz": 14.8, "highest_NQR_line_MHz": 7.42}, "Si1": {"Vzz_1e21_V_per_m2": -4.56, "asymmetry": 0.11}, "Si2": {"Vzz_1e21_V_per_m2": -4.54, "asymmetry": 0.09}, "O1": {"Vzz_1e21_V_per_m2": 8.19, "asymmetry": 0.26, "isotope": "17O", "quadrupole_coupling_size_MHz": 5.07, "highest_NQR_line_MHz": 1.5}, "O2": {"Vzz_1e21_V_per_m2": 8.13, "asymmetry": 0.32, "isotope": "17O", "quadrupole_coupling_size_MHz": 5.03, "highest_NQR_line_MHz": 1.48}, "O3": {"Vzz_1e21_V_per_m2": 3.41, "asymmetry": 0.16, "isotope": "17O", "quadrupole_coupling_size_MHz": 2.11, "highest_NQR_line_MHz": 0.63}, "O4": {"Vzz_1e21_V_per_m2": 9.19, "asymmetry": 0.04, "isotope": "17O", "quadrupole_coupling_size_MHz": 5.69, "highest_NQR_line_MHz": 1.71}, "O5": {"Vzz_1e21_V_per_m2": 3.42, "asymmetry": 0.2, "isotope": "17O", "quadrupole_coupling_size_MHz": 2.12, "highest_NQR_line_MHz": 0.63}, "O6": {"Vzz_1e21_V_per_m2": 8.57, "asymmetry": 0.14, "isotope": "17O", "quadrupole_coupling_size_MHz": 5.3, "highest_NQR_line_MHz": 1.58}}}, "structure": {"cell": {"a": 10.142, "b": 8.417, "c": 14.752, "beta": 89.79}, "sites": [["Rb", "8f", 0.0799, 0.1132, 0.1038], ["Rb", "8f", 0.1512, 0.4004, 0.5727], ["Si", "8f", 0.1142, 0.2056, 0.8191], ["Si", "8f", 0.1394, 0.4122, 0.2941], ["O", "4e", 0, 0.3482, 0.25], ["O", "4e", 0, 0.8632, 0.25], ["O", "8f", 0.0814, 0.1684, 0.9211], ["O", "8f", 0.1307, 0.3943, 0.7959], ["O", "8f", 0.1683, 0.3349, 0.3888], ["O", "8f", 0.2466, 0.3767, 0.2127]], "relaxed_in": "r²SCAN", "starting_structure": "a calculated one from the Materials Project"}, "ground_state": {"method": "r²SCAN", "program": "dft", "energy_above_hull_meV_per_atom": 10, "magnetic_order": "none"}, "notes_on_the_results": {"notes": ["Where the asymmetry is near 1, Vzz's sign and axis say little.", "The remaining notes are on the crystal's structure and ground state.", "The crystal's relaxation moved far from the starting structure.", "The crystal lies 10 meV per atom above another structure of this formula, one built by analogy with a form of Cs₂Si₂O₅, in space group P2_1/c."]}, "run_times": {"this_property": ["r²SCAN single point with electric field gradients (36 atoms, 75 k-points): 14 s on 16 vCPUs (AMD EPYC)."]}}